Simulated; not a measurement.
{"formula": "Mn3O4", "space_group": "I4_1/amd", "property": "relaxed structure and ground state", "method": {"name": "rev-vdW-DF2", "program": "VASP 6.6.1", "in_general": "The crystal is relaxed with density functional theory in VASP, a plane-wave PAW code, using rev-vdW-DF2, a nonlocal van der Waals functional, with spin. DFT starts from a learned potential's guess (PET-MAD or PET-OMat) where that lies near the starting structure, and from the starting structure too where the guess goes far. A few collinear magnetic orders are tried wherever a moment survives, and the relaxation keeps the starting symmetry unless such an order lowers it. All this is at 0 K, for perfectly ordered crystals, without zero-point energy, spin–orbit coupling or a Hubbard U. VASP gives the energies, forces and stresses, and our own optimiser moves the atoms and the cell, with the stress corrected for the finite cutoff.", "caveats": ["This functional's exchange is a GGA's, which makes a magnetic insulator's gap far too narrow, or closes it. In our test rev-vdW-DF2 gave NiCl₂ 1.0 eV, where HSE06 gave 4.2."]}, "notes": ["This functional's exchange is a GGA's, which makes a magnetic insulator's gap far too narrow, or closes it. In our test rev-vdW-DF2 gave NiCl₂ 1.0 eV, where HSE06 gave 4.2."], "values": {"volume_Å3_per_atom": 11.02, "density_g_per_cm3": 4.93, "formation_energy_eV_per_atom": -1.745, "band_gap_eV": 0.74, "least_direct_gap_eV": 0.76, "magnetic_order": "antiferromagnetic", "net_spin_moment_μB_per_formula_unit": 0.0, "largest_atomic_spin_moment_μB": 3.69}, "structure": {"origin_choice": 2, "cell": {"a": 5.735, "c": 9.38}, "sites": [["Mn", "4a", 0, 0.75, 0.125], ["Mn", "8d", 0, 0, 0.5], ["O", "16h", 0, 0.025, 0.2559]], "relaxed_in": "rev-vdW-DF2", "starting_structure": "a measured one from the Crystallography Open Database", "before_relaxation": {"space_group": "I4_1/amd", "origin_choice": 2, "cell": {"a": 5.769, "c": 9.46}, "sites": [["Mn", "4a", 0, 0.75, 0.125], ["Mn", "8d", 0, 0, 0.5], ["O", "16h", 0, 0.0277, 0.2592]]}}, "measured": ["Measured at 295 K: a = 5.769 Å and c = 9.460 Å (Baron et al., American Mineralogist 83, 786, 1998; COD 9001963). The relaxed volume is 2.0% smaller. In the measured cell, the relaxed fractional coordinates put every atom within 0.04 Å of its measured place."], "notes_on_the_results": {"notes": ["Relaxed Mn₃O₄: space group I4_1/amd, 14 atoms in the primitive cell, 11.02 Å³ per atom, 4.93 g/cm³", "Neighbours: Mn1 has 4 O at 2.00 Å [MnO₄ tetrahedron, angles 104 to 112°]. Mn2 has 6 O (4 at 1.93 and 2 at 2.29 Å) [MnO₆ octahedron, uneven bonds, angles 84 to 96°]. O has 4 Mn (2 at 1.93, 1 at 2.00 and 1 at 2.29 Å). The shortest Mn–Mn distance is 2.87 Å.", "Formation energy: −1.745 eV per atom, from antiferromagnetic γ-Mn (space group I4/mmm, not its usual form) and O₂ molecules.", "Magnetism: antiferromagnetic, with no net moment. Spins are opposed in all of the Mn2–Mn2 pairs at 2.87 Å and in half at 3.10 Å. The spins form (110) layers 1.0 Å apart, two up and two down. The moments within atomic spheres, whose radii are about 0.4 of each atom's shortest bond and so grow with it, are Mn1 ±3.69, Mn2 ±3.05, O ±0.04 μB.", "This is the lowest state found from 15 collinear starts. On the structure relaxed from parallel spins, rougher runs with fewer k-points give the states these energies in meV per Mn, by the share of pairs that are opposed: this order (all of Mn2–Mn2 at 2.90 Å, half of Mn1–Mn2 at 3.45 Å and all of Mn1–Mn1 at 3.74 Å), −150; half of Mn2–Mn2 at 2.90 Å, 3/4 of Mn1–Mn2 at 3.45 Å and none of Mn1–Mn1 at 3.74 Å, −146; all of Mn2–Mn2 at 2.90 Å, half of Mn1–Mn2 at 3.45 Å and half of Mn1–Mn1 at 3.74 Å, −145; parallel, 0. With each relaxed and with the full k-points, this state lies 165 meV per Mn below parallel spins. The list leaves out further states, from −140 up. In the list, the state at 0 is a metal.", "This order strains the crystal by up to 0.7% and shifts atoms by up to 0.04 Å, which is averaged out in the structure above. Before that averaging, Mn2 has 6 O (4 at 1.90 to 1.95 and 2 at 2.29 to 2.30 Å).", "Band gap (rev-vdW-DF2): 0.74 eV, indirect, from a point near k = (0.32, 0.32, 0) to a point near k = (0.5, 0.5, 0.33). The least direct gap is 0.76 eV, at a point near k = (0.5, 0.5, 0.33). Here k is in the reciprocal axes of the conventional cell."]}, "run_times": {"this_calculation": ["VASP, rev-vdW-DF2 single point, 17 runs (14 atoms, spin-polarised): from 39 s (3×3×3 k-mesh, light settings) to 4.9 min (128 k-points) on 16 vCPUs, summing to 47 min.", "VASP, rev-vdW-DF2 single point, 5 runs (28 atoms, 64 k-points, spin-polarised, light settings): 6.2 to 7.2 min each on 32 vCPUs, summing to 33 min.", "The learned potential PET-OMat, finite-difference Hessian to precondition DFT's relaxation, 4 runs (14 atoms): 8 to 12 s each on 4 vCPUs, summing to 41 s.", "VASP, rev-vdW-DF2 relaxation, 4 runs (14 atoms, spin-polarised): from 8.5 min (5×5×5 k-mesh, 4 steps) to 12 min (75 k-points, 5 steps) on 16 vCPUs (AMD EPYC), summing to 39 min.", "VASP, rev-vdW-DF2 single point with band energies (14 atoms, 128 k-points, bands at 303 k-points, spin-polarised): 15 min on 16 vCPUs (AMD EPYC).", "Together these used 45 vCPU-hours."]}}